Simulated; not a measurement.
{"series": "Films of BaAg5 (space group P6/mmm) with diffuse faces", "what_changes": "the face and the current's direction", "about": "These values are gathered from the members' own records, and the series may have further members that aren't given here. A pair of members is compared in the methods that have both. The methods disagree on it if two put it in opposite orders, each by more than any stated margin, and it's otherwise too close to tell if one is within that margin. Signs are counted likewise. A percentage is null where the mean size is within the margin. Agreement between methods doesn't show that they're right.", "quantities": [{"quantity": "the resistivity at 10 nm and 295 K, in µΩ cm", "methods_and_checks": ["Plane-wave PAW DFT, on perfect crystals, each at its functional's own 0 K lattice. Each film or square line is a flawless single crystal at 295 K, with the bulk's bands, and with walls that are assumed to scatter every electron diffusely. Grain boundaries, liners, surface states and confinement are left out, so the narrowest widths only show that model's limit. It's solved in the relaxation-time approximation, in which each state takes the transport time of the nearest patch of the Fermi surface in the bulk's full Boltzmann solution for scattering by phonons. A mean is over 192 evenly spread orientations, as for long grains in series. This model passed its lab check on elemental metals' films. With diffuse faces the main method differed from 16 measured rises in resistivity of thin single-crystal films, of 6 elemental metals and nearly all from one laboratory, by 39% on average (12 too low), where our limit for passing is 50%, and gave about half of the one magnet's. It differed from 12 less certain values by a factor of 1.5 on average. An earlier study of this model missed a stricter limit on more films. Lines are unchecked. No compound has a firm check. The indices count a conventional cell whose a, b and c are 5.86, 5.86 and 4.58 Å."], "members": [{"member": "(0001), with the current along [11-20]", "r²SCAN": 50.1, "PBEsol": 49.8, "RPBE": 46.8, "r²SCAN with spin–orbit coupling": 52.1}, {"member": "(0001), with the current at right angles to [11-20]", "r²SCAN": 50.1, "PBEsol": 49.8, "RPBE": 46.8, "r²SCAN with spin–orbit coupling": 52.1}, {"member": "(10-10), with the current along [0001]", "r²SCAN": 15.3, "PBEsol": 15.1, "RPBE": 14.4, "r²SCAN with spin–orbit coupling": 15.8}, {"member": "(10-10), with the current at right angles to [0001]", "r²SCAN": 45.3, "PBEsol": 44.6, "RPBE": 41.8, "r²SCAN with spin–orbit coupling": 47.1}, {"member": "(11-20), with the current along [0001]", "r²SCAN": 15.4, "PBEsol": 15.2, "RPBE": 14.5, "r²SCAN with spin–orbit coupling": 15.9}, {"member": "(11-20), with the current at right angles to [0001]", "r²SCAN": 49.8, "PBEsol": 48.1, "RPBE": 46.2, "r²SCAN with spin–orbit coupling": 51.7}, {"member": "(10-11), with the current along [-12-10]", "r²SCAN": 50.3, "PBEsol": 49.7, "RPBE": 46.8, "r²SCAN with spin–orbit coupling": 52.2}, {"member": "(10-11), with the current at right angles to [-12-10]", "r²SCAN": 38.3, "PBEsol": 37.0, "RPBE": 35.8, "r²SCAN with spin–orbit coupling": 39.7}], "agreement": {"margin": 0.4, "all methods": {"on_each_member's_sign": {"agree": 8, "disagree": 0}, "on_each_pair's_order": {"agree": 22, "disagree": 0, "too_close_to_tell": 6}}, "PBEsol against r²SCAN": {"on_each_member's_sign": {"agree": 8, "disagree": 0}, "on_each_pair's_order": {"agree": 22, "disagree": 0, "too_close_to_tell": 6}, "mean_difference": -0.662, "mean_absolute_difference_as_percent_of_the_mean_size": 1.7, "mean_absolute_difference_in_changes_between_members_as_percent_of_their_mean_size": 3.8}, "RPBE against r²SCAN": {"on_each_member's_sign": {"agree": 8, "disagree": 0}, "on_each_pair's_order": {"agree": 22, "disagree": 0, "too_close_to_tell": 6}, "mean_difference": -2.69, "mean_absolute_difference_as_percent_of_the_mean_size": 6.8, "mean_absolute_difference_in_changes_between_members_as_percent_of_their_mean_size": 7.6}, "r²SCAN with spin–orbit coupling against r²SCAN": {"on_each_member's_sign": {"agree": 8, "disagree": 0}, "on_each_pair's_order": {"agree": 22, "disagree": 0, "too_close_to_tell": 6}, "mean_difference": 1.5, "mean_absolute_difference_as_percent_of_the_mean_size": 3.8, "mean_absolute_difference_in_changes_between_members_as_percent_of_their_mean_size": 4.3}}}]}